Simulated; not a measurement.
{"formula": "TiGa", "space_group": "P4/mmm", "property": "electric field gradients and quadrupole couplings", "method": {"name": "r²SCAN", "program": "dft", "known_error": "In our tests on 74 crystals, 83 quadrupole couplings of various elements lay typically 10% from the measured ones, and within 25% four times in five, though small ones can be far off."}, "notes": ["The gradients are for atoms at rest. Vzz is the tensor's principal value of largest size. A coupling is the size of eQVzz/h, for the isotope's tabulated quadrupole moment Q (Stone, IAEA, INDC(NDS)-0833, 2021)."], "caution": "Some of these results are doubtful; see the notes after them.", "structure": {"cell": {"a": 2.795, "c": 3.95}, "sites": [["Ti", "1a", 0, 0, 0], ["Ga", "1d", 0.5, 0.5, 0.5]], "relaxed_in": "r²SCAN", "starting_structure": "a calculated one from the Materials Project"}, "values": {"sites": {"Ti": {"Vzz_1e21_V_per_m2": 3.05, "asymmetry": 0.0, "isotope": "49Ti", "quadrupole_coupling_size_MHz": 18.2, "highest_NQR_line_MHz": 3.91}, "Ga": {"Vzz_1e21_V_per_m2": -8.64, "asymmetry": 0.0, "Vzz_axis": "along c", "isotope": "69Ga", "quadrupole_coupling_size_MHz": 35.7, "highest_NQR_line_MHz": 17.9}}}, "ground_state": {"method": "r²SCAN", "program": "dft", "energy_above_hull_meV_per_atom": 0, "magnetic_order": "none"}, "notes_on_the_results": {"notes": ["By Löwdin's projections, Ga's p orbital along the axis of Vzz holds 1.01 electrons, and the two across it 0.76 each on average. These counts move charge from anions to cations, so they compare only between sites with like neighbours, and to about 0.03 electron. They can explain a change of tens of percent in a gradient, but no smaller one.", "At Ti, a coarser mesh of k-points may change the gradient by up to a quarter, or by 0.04 × 10²¹ V/m² where it is small."]}, "run_times": {"this_property": ["r²SCAN single point with electric field gradients, 2 runs (2 atoms): 8 s (12,348 k-points) and 16 s (31,360 k-points) on 4 vCPUs (AMD EPYC).", "r²SCAN single point (2 atoms, 6,760 k-points): 7 s on 4 vCPUs (AMD EPYC).", "Together these used 2.1 vCPU-minutes."]}}